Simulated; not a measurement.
{"material": "amorphous As₃₂Te₄₂Se₂₆", "nominal_atomic_percent": {"As": 32.0, "Se": 26.0, "Te": 42.0}, "how_its_cells_were_made": "A learned potential (a NEP) cooled 6 melts of about 100 atoms (starting temperature 1200 K) at 0.7 K/ps, under 0.3 GPa, and another, PET-MAD, annealed them. VASP, in r²SCAN+rVV10 without spin, then relaxed each glass's atoms and volume at 0 K. The melts were cooled under a load, which was chosen to bring six trial glasses near their measured densities. So fast a quench leaves more disorder than a real glass has, and the composition may really crystallise or unmix.", "cell": "Number 1 of 5. One cell's values scatter about the glass's.", "atoms_in_the_cell": {"As": 32, "Se": 26, "Te": 42}, "structure": {"method": "A learned potential's quench, last relaxed in r²SCAN+rVV10 by our DFT code.", "cubic_cell_side_angstrom": 14.719, "positions_angstrom": {"As": [[13.54, 9.76, 4.24], [14.71, 10.05, 8.23], [7.89, 2.74, 11.26], [0.22, 1.84, 2.24], [8.97, 2.96, 7.9], [13.85, 13.12, 2.12], [14.68, 6.53, 10.41], [11.11, 4.32, 7.81], [8.95, 11.26, 12.08], [2.6, 4.69, 9.8], [8.54, 5.34, 13.82], [12.33, 9.43, 9.82], [5.65, 4.1, 8.59], [7.0, 13.99, 2.94], [13.03, 14.01, 11.61], [6.51, 6.16, 2.2], [9.88, 5.77, 4.62], [0.4, 2.41, 11.3], [13.57, 14.66, 5.61], [8.85, 2.14, 4.3], [0.55, 7.25, 1.65], [9.85, 9.34, 9.2], [2.35, 5.01, 4.1], [1.92, 8.52, 12.97], [6.05, 12.64, 14.08], [5.23, 5.7, 12.98], [1.41, 2.65, 9.02], [12.65, 2.4, 8.18], [7.11, 9.43, 7.58], [3.41, 11.61, 7.66], [7.33, 7.43, 6.1], [1.48, 8.15, 3.85]], "Se": [[14.49, 12.76, 4.44], [9.7, 7.22, 6.52], [9.42, 3.16, 13.12], [3.69, 5.21, 7.69], [14.01, 11.91, 12.46], [12.09, 1.39, 0.03], [14.47, 3.94, 7.86], [0.65, 14.71, 11.44], [0.95, 4.94, 2.1], [3.64, 6.98, 3.67], [12.39, 7.03, 9.89], [1.28, 8.25, 9.29], [8.46, 4.84, 1.49], [11.58, 4.28, 5.45], [6.46, 6.3, 9.25], [4.45, 3.31, 10.58], [0.73, 6.38, 5.31], [0.08, 6.94, 12.8], [6.5, 11.19, 12.23], [2.6, 7.95, 0.52], [9.43, 1.53, 9.86], [9.53, 1.14, 6.41], [0.9, 14.5, 1.24], [1.68, 10.37, 6.47], [9.33, 11.63, 9.71], [6.57, 1.45, 3.95]], "Te": [[13.55, 3.47, 14.27], [10.87, 10.66, 3.92], [6.83, 2.01, 0.05], [3.01, 11.48, 2.06], [0.4, 10.9, 1.31], [3.21, 4.84, 14.48], [8.8, 5.86, 10.19], [3.47, 12.09, 14.04], [2.58, 11.31, 10.16], [7.96, 11.52, 6.2], [11.92, 8.07, 3.06], [10.68, 11.11, 6.72], [8.86, 8.29, 11.49], [6.55, 0.7, 12.33], [3.23, 14.12, 4.38], [3.76, 13.79, 10.72], [6.12, 0.45, 7.49], [4.53, 9.35, 6.98], [6.88, 10.99, 1.42], [9.5, 13.7, 3.75], [12.39, 13.26, 9.09], [9.86, 13.63, 0.64], [6.06, 7.59, 0.01], [4.02, 7.58, 11.58], [7.57, 8.23, 3.55], [3.54, 0.87, 6.83], [13.27, 8.54, 6.55], [0.05, 14.09, 7.89], [5.44, 12.47, 4.49], [9.95, 13.64, 12.47], [12.07, 5.23, 1.08], [7.66, 4.33, 5.2], [11.19, 11.21, 0.81], [6.13, 13.15, 9.46], [10.87, 6.65, 13.76], [4.43, 1.11, 1.11], [8.88, 9.51, 0.29], [12.37, 1.39, 2.59], [12.2, 10.16, 12.35], [0.67, 1.75, 4.87], [2.84, 2.18, 13.85], [12.57, 2.69, 10.83]]}}, "density": {"method": "The volume that VASP's r²SCAN+rVV10 gave after the learned potential's quench.", "known_error": "It was about 4% under the measured density in 32 chalcogenide glasses and films.", "g_per_cm3": 5.11}, "thermal_conductivity": {"method": "Calculated by the harmonic theory of Allen and Feldman, in r²SCAN+rVV10 without spin, by our plane-wave PAW DFT code. That relaxed the cell's atoms again at its volume, to 0.003 eV/Å, and found its force constants by perturbation theory, at 300 eV and Γ. They were interpolated to 4×4×4 wavevectors. The long-ranged forces of the Born charges are left out in this cell, where the filled and empty levels at that k-point, which may be a defect's, lie within 0.5 eV, and the levels there are smeared by 0.05 eV. A mode's diffusivity sums its couplings to the others by the heat flux, and we gave that sum's delta function a Gaussian's standard deviation of 0.31 meV, which is four spacings of the lower half of the modes. The modes have Bose–Einstein statistics, and the structure is frozen at every temperature. Anharmonicity, the long free paths of sound waves, any electrons' heat and a film's interfaces are left out.", "known_error": "It usually reads low, and it failed its check on changes. For about 35 chalcogenide glasses and films at room temperature, it gave a median of about 0.75 of the measured value, and 0.6 to 1.15 for eight in ten. Most bulk selenides read about 0.7, as did Ge₂Sb₂Te₅, the best-measured film, while one laboratory's films and two Te-rich glasses mostly read high. It followed the changes among bulk Ge–Ga–Se glasses, but among like tellurides it did worse than assuming none. Other temperatures are unchecked, and many such glasses soften or crystallise below 600 K.", "cautions": ["Some of these results are doubtful; see the notes after them."], "at_300_k_w_per_m_k": 0.132, "along_x_y_and_z_at_300_k_w_per_m_k": [0.147, 0.116, 0.133], "by_temperature_w_per_m_k": {"100 K": 0.124, "150 K": 0.128, "200 K": 0.13, "250 K": 0.131, "300 K": 0.132, "400 K": 0.132, "500 K": 0.133, "600 K": 0.133}, "notes_on_the_results": {"cautions": ["In this cell, some interpolated modes away from Γ are imaginary, and are left out."]}}, "notes_on_the_results": {"remarks": ["One melt gave no relaxation. The relaxation stalled."]}, "run_times": ["r²SCAN+rVV10 relaxation, perturbation theory and Allen–Feldman sums in our DFT code (100 atoms): 1,278 s on 16 vCPUs (AMD EPYC)."]}